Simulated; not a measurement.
{"formula": "NbSn5", "space_group": "Pmma", "property": "orbital make-up of the electronic states", "method": {"name": "r²SCAN, with Löwdin's projections of the states", "program": "our DFT code", "known_error": "In our tests on 61 crystals, our DFT code and VASP agreed within 0.05 eV on a centre and 1 point on a share nine times in ten, but another choice of orbitals often changes a share by 10 to 60% of itself, and typically moves a centre by 0.1 eV, or by 0.3 for an early metal's d and 0.7 for a metal's p."}, "notes": ["Our DFT code projects the states on free atoms' orbitals, made orthogonal by Löwdin's method, and our own script averages over energy, so counts and shares are approximate.", "A shell's centre is the mean energy of the middle 80% of its filled states, over all its element's atoms, and its marks are the means around their 10% and 90% points. Its count includes its share of the bonds, so a formally empty shell has one too.", "Energies are from the Fermi level, and states are counted down to −17 eV. A shell may have gaps between its marks, so its centre is a mean and needn't be a level. Weight in a distant band can pull a mark far out, and the centre too.", "Densities of states are of both spins, and are converged to about 5%, except beside narrow peaks and in dips. Those at the Fermi level are averaged over about 0.1 eV, so beside a steep edge they take in its tail.", "The rest of the states lies in shells that aren't named, such as most elements' outer s, or in no orbital, as between the atoms. Most metals' empty p shells aren't projected on, so their neighbours' counts and shares take in part of that weight.", "These states are calculated without spin–orbit coupling, which would split Sn 5p.", "The remaining notes are on the crystal's structure and ground state.", "r²SCAN puts grey tin, the reference for Sn, about 0.1 eV per atom too far below white tin, the metal (against the real difference in Mehl et al., arXiv:2010.07168). So a metal's formation energy can be about 0.1 eV too high for each Sn atom, as our fit to measured intermetallics also finds, with a wide scatter. That changes its energy above the hull only where elemental Sn is a competing phase."], "values": {"filled_shells": {"Nb 4d": {"electrons_per_atom": 4.6, "centre_eV": -1.88, "lower_mark_eV": -5.6, "upper_mark_eV": -0.4}, "Sn 5s": {"electrons_per_atom": 1.5, "centre_eV": -6.91, "lower_mark_eV": -10.0, "upper_mark_eV": -2.4}, "Sn 5p": {"electrons_per_atom": 2.4, "centre_eV": -3.06, "lower_mark_eV": -8.1, "upper_mark_eV": -0.6}}, "states_at_the_fermi_level_per_eV_per_atom": 0.45, "mean_states_per_eV_per_atom_in_ranges_from_the_fermi_level": {"−1.5 to 0 eV": 0.67, "−0.3 to 0 eV": 0.56, "0 to 0.3 eV": 0.37, "0 to 1.5 eV": 0.44}, "shares_at_the_fermi_level_percent": {"Sn 5p": 51, "Nb 4d": 35, "Sn 5s": 11, "the rest": 3}, "states_at_the_fermi_level_per_eV_per_atom_of_its_element": {"Nb 4d": 0.95, "Sn 5s": 0.059, "Sn 5p": 0.27}}, "structure": {"cell": {"a": 8.746, "b": 3.948, "c": 8.61}, "sites": [["Nb", "2e", 0.25, 0, 0.2028], ["Sn", "2a", 0, 0, 0], ["Sn", "2e", 0.25, 0, 0.5424], ["Sn", "2f", 0.25, 0.5, 0.9397], ["Sn", "4j", 0.0182, 0.5, 0.3163]], "relaxed_in": "r²SCAN", "starting_structure": "a calculated one from the Alexandria database"}, "ground_state": {"method": "r²SCAN", "program": "our DFT code", "energy_above_hull_meV_per_atom": 146, "magnetic_order": "none"}, "notes_on_the_results": {"notes": ["Within 1.5 eV of the Fermi level the density of states, per eV and atom and averaged over about 0.1 eV, is highest (0.81) at −0.55 eV. Within 1.5 eV of the Fermi level it is lowest (0.22) at +0.40 eV.", "The remaining notes are on the crystal's structure and ground state.", "Started from a learned potential's guess instead, DFT relaxes the crystal into another form, with space group Pmma and 24.84 Å³ per atom, which is 11 meV per atom lower, and which the energy above the hull doesn't count."]}, "run_times": {"this_property": ["Our DFT code, r²SCAN single point with density of states (12 atoms, 144 k-points, 1,088-point k-mesh for the density of states): 88 s on 16 vCPUs (Intel Xeon)."]}}